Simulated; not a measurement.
{"formula": "MgHgTe2", "space_group": "I-42d", "property": "dielectric response", "method": {"name": "r²SCAN perturbation theory for the field, and r²SCAN+rVV10 finite displacements for the vibrations, at 0 K", "program": "dft", "known_error": "In our tests against measurements, in r²SCAN, electronic permittivities of main-group and closed-shell compounds were typically 4% too high (65 crystals), and static ones under 20 were 4% off (85, mostly measured at room temperature)."}, "notes": ["In our tests on crystals that have gaps under 1.5 eV and no Pb or Bi, the electronic permittivity was up to 40% off.", "The indices and the reflectance, at normal incidence, hold well below the gap and above the vibrations, and the polarisability is by Clausius and Mossotti's relation. A single permittivity is a mean over directions, and the single index and the reflectance follow from the mean electronic permittivity. The principal indices are listed lowest first, and the birefringence is their spread.", "Tensors have x along a and y in the plane of a and b, and a Born tensor is that of the atom at its site's listed position, with a row for each direction of the field.", "The listed frequencies are harmonic, at Γ and transverse, with each degenerate set given once. Stability away from Γ wasn't calculated.", "The static permittivity is for a cell that keeps its shape, so it leaves out any part from a piezoelectric strain.", "The values leave out spin–orbit coupling.", "The remaining notes are on the crystal's structure and ground state.", "The gap in r²SCAN+rVV10 is typically 20 to 30% too narrow, by our tests.", "With spin–orbit coupling a gap in r²SCAN+rVV10 is usually too narrow, so it needn't be nearer the real one than the gap without."], "caution": "Some of these results are doubtful; see the notes after them.", "structure": {"cell": {"a": 6.464, "c": 13.029}, "sites": [["Mg", "4a", 0, 0, 0], ["Hg", "4b", 0, 0, 0.5], ["Te", "8d", 0.2431, 0.25, 0.125]], "relaxed_in": "r²SCAN+rVV10", "starting_structure": "a calculated one from the Alexandria database"}, "values": {"static_permittivity": 12.8, "electronic_permittivity": 7.62, "ionic_permittivity": 5.18, "refractive_index": 2.76, "principal_refractive_indices": [2.754, 2.754, 2.776], "birefringence": 0.022, "reflectance_below_the_gap": 0.219, "electronic_polarisability_Å3_per_formula_unit": 22.4, "static_permittivity_tensor": [[12.3, 0, 0], [0, 12.3, 0], [0, 0, 13.8]], "electronic_permittivity_tensor": [[7.58, 0, 0], [0, 7.58, 0], [0, 0, 7.71]], "born_charges_e": [{"site": "Mg", "mean": 1.93, "tensor": [[2.0, 0.37, 0], [-0.37, 2.0, 0], [0, 0, 1.79]]}, {"site": "Hg", "mean": 2.65, "tensor": [[2.58, -0.32, 0], [0.32, 2.58, 0], [0, 0, 2.77]]}, {"site": "Te", "mean": -2.29, "tensor": [[-2.34, 0, 0], [0, -2.24, 0.06], [0, 0, -2.28]]}], "infrared_active_frequencies_cm-1": [23, 37, 54, 107, 127, 128, 242, 249, 251], "permittivity_that_each_adds": [0.34, 1.21, 0.8, 0.91, 0.49, 0.24, 0.03, 0.82, 0.33], "other_optical_frequencies_cm-1": [38, 119, 119, 125, 127, 261], "highest_polar_longitudinal_frequency_cm-1": 269}, "ground_state": {"method": "r²SCAN+rVV10", "program": "dft", "energy_above_hull_meV_per_atom": 15, "magnetic_order": "none"}, "notes_on_the_results": {"notes": ["The least direct gap is only 1.26 eV in r²SCAN+rVV10, whose gaps are usually too narrow, so the electronic permittivity and the figures that grow with it may be too large. In our tests r²SCAN's ε∞ was 7% above measurement in GaAs, but 29% in Cu₂O, whose band edge has d states.", "Of the 5.18 that the ions add to the mean permittivity, 1.21 comes from the vibration at 37 cm⁻¹ (kinetic energy 52% Te, 36% Hg and 12% Mg), 0.91 from that at 107 cm⁻¹ (53% Te and 44% Hg) and 0.82 from that at 249 cm⁻¹ (88% Mg and 12% Te). The lowest vibration that adds 0.1 or more is at 23 cm⁻¹ (72% Hg and 26% Te), and adds 0.34. The polar vibrations' mean frequency, weighted by what each adds and taken over inverse squares, is 52 cm⁻¹.", "The lowest optical vibration's kinetic energy is 72% Hg and 26% Te, and the highest one's 92% Mg."]}, "run_times": {"this_property": ["r²SCAN+rVV10 finite-difference Γ-point phonons with their ground state (8 atoms, 75 k-points): 50 s on 16 vCPUs (AMD EPYC).", "r²SCAN DFPT permittivity and Born charges with their ground state (8 atoms, 75 k-points, further k-points of its own for the field's response): 27 s on 16 vCPUs (AMD EPYC).", "Together these used 21 vCPU-minutes."]}}